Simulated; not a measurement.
{"formula": "MgCdSe2", "space_group": "Cm", "property": "electric field gradients and quadrupole couplings", "method": {"name": "r²SCAN+rVV10", "program": "dft", "known_error": "In our tests on 74 crystals, 83 quadrupole couplings of various elements lay typically 10% from the measured ones, and within 25% four times in five, though small ones can be far off."}, "notes": ["The gradients are for atoms at rest. Vzz is the tensor's principal value of largest size. A coupling is the size of eQVzz/h, for the isotope's tabulated quadrupole moment Q (Stone, IAEA, INDC(NDS)-0833, 2021). A site's number counts its element's sites in the structure's order.", "The remaining notes are on the crystal's structure and ground state.", "The gap in r²SCAN+rVV10 is typically 20 to 30% too narrow, by our tests."], "caution": "Some of these results are doubtful; see the notes after them.", "structure": {"cell": {"a": 15.682, "b": 4.265, "c": 7.363, "beta": 117.87}, "sites": [["Mg", "2a", 0, 0, 0], ["Mg", "2a", 0.2528, 0, 0.5879], ["Cd", "2a", 0.5027, 0, 0.5003], ["Cd", "2a", 0.7496, 0, 0.081], ["Se", "2a", 0.0674, 0, 0.392], ["Se", "2a", 0.3123, 0, 0.3175], ["Se", "2a", 0.5588, 0, 0.899], ["Se", "2a", 0.814, 0, 0.8071]], "relaxed_in": "r²SCAN+rVV10", "starting_structure": "a calculated one from the Alexandria database"}, "values": {"sites": {"Mg1": {"Vzz_1e21_V_per_m2": 0.24, "asymmetry": 0.19, "Vzz_axis": "at 56° to its shortest bond (to Se)", "isotope": "25Mg", "quadrupole_coupling_size_MHz": 1.16, "highest_NQR_line_MHz": 0.347}, "Mg2": {"Vzz_1e21_V_per_m2": 0.084, "asymmetry": 0.99, "isotope": "25Mg", "quadrupole_coupling_size_MHz": 0.402, "highest_NQR_line_MHz": 0.107}, "Cd1": {"Vzz_1e21_V_per_m2": -1.16, "asymmetry": 0.4}, "Cd2": {"Vzz_1e21_V_per_m2": 0.25, "asymmetry": 0.76}, "Se1": {"Vzz_1e21_V_per_m2": -6.21, "asymmetry": 0.99}, "Se2": {"Vzz_1e21_V_per_m2": -6.5, "asymmetry": 0.1}, "Se3": {"Vzz_1e21_V_per_m2": -6.69, "asymmetry": 0.68}, "Se4": {"Vzz_1e21_V_per_m2": 6.84, "asymmetry": 0.06}}}, "ground_state": {"method": "r²SCAN+rVV10", "program": "dft", "energy_above_hull_meV_per_atom": 12, "magnetic_order": "none"}, "notes_on_the_results": {"notes": ["Where the asymmetry is near 1, Vzz's sign and axis say little."]}, "run_times": {"this_property": ["r²SCAN+rVV10 single point with electric field gradients (8 atoms, 200 k-points): 28 s on 4 vCPUs (AMD EPYC)."]}}